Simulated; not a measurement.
{"material": "MgY on Si(001)", "family": "metallic compounds on silicon and germanium", "design": {"semiconductor": "Si", "face": "(001)", "contact": "MgY"}, "name": "MgY on Si(001)", "semiconductor": "Si", "semiconductor_face": "(001)", "contact": "MgY", "contact_structure": "relaxed from COD 1539461", "contact_space_group": "Pm-3m", "spin": "none, so any magnetic order is left out", "terminating_element": null, "segregated_element": null, "method": "Periodic cells of alternating semiconductor and contact, each with two interfaces and its own orientation of the contact, which takes the strain. The learned potential PET-MAD chose each cell's endings and arrangement. Our DFT code then relaxed all but the semiconductor's middle in r²SCAN (PAW, 480 eV). A barrier joins r²SCAN's Fermi level to the bulk's HSE06 band edges through the electrostatic potential in that middle, with spin–orbit coupling in the valence edge. It and the interface energy are means of the cell's two interfaces. The interface energy is against the bulk semiconductor and the strained contact, whose strain energy is the learned potential's, at the chemical potentials given, which are in the middle of any range that is left free, and against the pure element for any added atoms. That with no reservoir has each cell at the potentials that favour it least, of those that the two crystals allow. A relaxation has settled once its forces are under 0.12 eV/Å and the next step promises under 0.03 eV, or once they are under 0.35 eV/Å and two steps have gained under 0.03 eV.", "check_against_measurements": {"summary": "This method failed its comparison with measurements on such contacts. Against published barriers of 12 compound contacts on Si and Ge, half of them sputtered nitrides and most with one reading, it was 0.30 eV off (root mean square). The difference between two contacts was 0.36 eV off, which is worse than the 0.26 eV of predicting none, and had the right sign in only 7 of 18 pairs that differ by 0.2 eV or more. Three of the nitrides, including the worst miss, had an amorphous layer at the interface, which the calculation lacks, but it fails without them too. SiGe and interface energies are unchecked. So these values are this method's, and aren't known to be a real contact's.", "properties": {}}, "notes": ["every interface is clean and at 0 K; the search lets the outer 3 to 4 Å of each crystal mix, which for a reactive metal can take up most or all of the contact, as that may be only 11 Å thick", "the search is short and can miss the lowest arrangement, and the barriers have no image lowering or band bending", "the k-mesh is shifted to leave out the zone's centre, so states at a band's very edge aren't sampled; a negative barrier means that the Fermi level lies in the band, and its size is rough", "VASP supplied the band edges' small steps from the k-mesh to the true extrema, and the spin–orbit shift"], "caution": "Some of these results are doubtful; see the notes after them.", "electron_barrier_eV": 0.06, "hole_barrier_eV": 1.06, "hse06_band_gap_eV": 1.12, "interface_energy_J_per_m2": -0.62, "interface_energy_with_no_reservoir_J_per_m2": -0.54, "values_are": "means over the cells", "cells_without_a_result": 0, "barrier_standard_error_eV": 0.08, "barrier_standard_error_is": "from the 0.14 eV by which such a contact's cells usually scatter", "chemical_potentials_against_the_elements_eV": {"Si": 0.0, "Mg": -0.13, "Y": -0.13}, "cells": [{"contact_face": "(100)", "contact_strains_percent": [0.8, 0.8], "area_angstrom2": 59.2, "formula": "Mg12Si64Y16", "electron_barrier_eV": -0.05, "hole_barrier_eV": 1.16, "interface_energy_J_per_m2": -0.79, "k_mesh": [4, 4, 1], "largest_force_eV_per_angstrom": 0.035, "relaxation_settled": true, "thickest_mixed_layer_angstrom": 0.0, "contact_atoms": 28, "contact_atoms_over_3.6_angstrom_from_the_semiconductors": 12, "structure_from_the_learned_potential": {"lattice_angstrom": [[7.693, 0.0, 0.0], [0.0, 7.693, 0.0], [3.842, 1.909, 33.903]], "species": ["Mg", "Mg", "Mg", "Mg", "Y", "Y", "Y", "Y", "Si", "Si", "Si", "Si", "Si", "Si", "Si", "Si", "Si", "Si", "Si", "Si", "Si", "Si", "Si", "Si", "Si", "Si", "Si", "Si", "Si", "Si", "Si", "Si", "Si", "Si", "Si", "Si", "Si", "Si", "Si", "Si", "Si", "Si", "Si", "Si", "Si", "Si", "Si", "Si", "Si", "Si", "Si", "Si", "Si", "Si", "Si", "Si", "Si", "Si", "Si", "Si", "Si", "Si", "Si", "Si", "Si", "Si", "Si", "Si", "Si", "Si", "Si", "Si", "Y", "Y", "Y", "Y", "Mg", "Mg", "Mg", "Mg", "Y", "Y", "Y", "Y", "Mg", "Mg", "Mg", "Mg", "Y", "Y", "Y", "Y"], "cartesian_positions_angstrom": [[7.7, 1.929, -13.133], [3.853, 1.929, -13.133], [0.007, 5.775, -13.133], [3.853, 5.775, -13.133], [5.776, 7.7, -11.198], [1.93, 7.7, -11.198], [5.776, 3.854, -11.198], [1.929, 3.854, -11.198], [7.701, 1.93, -10.25], [3.854, 1.931, -10.251], [3.854, 5.777, -10.251], [7.701, 5.777, -10.25], [5.779, 5.774, -8.821], [5.78, 1.927, -8.821], [1.933, 5.774, -8.821], [1.933, 1.927, -8.821], [5.773, 3.85, -7.47], [5.774, 7.696, -7.47], [1.924, 7.696, -7.47], [1.925, 3.85, -7.471], [3.848, 3.848, -6.121], [3.849, 0.001, -6.121], [0.004, 3.848, -6.119], [0.003, 0.001, -6.118], [3.846, 5.77, -4.76], [3.846, 1.923, -4.76], [0.0, 5.77, -4.76], [0.0, 1.923, -4.76], [5.77, 1.923, -3.4], [5.77, 5.77, -3.4], [1.923, 1.923, -3.4], [1.923, 5.77, -3.4], [5.77, 3.846, -2.04], [5.77, 7.693, -2.04], [1.923, 3.846, -2.04], [1.923, 7.693, -2.04], [0.0, 0.0, -0.68], [0.0, 3.846, -0.68], [3.846, 0.0, -0.68], [3.846, 3.846, -0.68], [0.0, 1.923, 0.68], [0.0, 5.77, 0.68], [3.846, 1.923, 0.68], [3.846, 5.77, 0.68], [1.923, 5.77, 2.04], [1.923, 1.923, 2.04], [5.77, 5.77, 2.04], [5.77, 1.923, 2.04], [1.923, 7.693, 3.4], [1.923, 3.846, 3.4], [5.77, 7.693, 3.4], [5.77, 3.846, 3.4], [3.846, 3.846, 4.76], [3.846, 0.0, 4.76], [0.0, 3.846, 4.76], [0.0, 0.0, 4.76], [3.845, 5.769, 6.121], [3.844, 1.923, 6.121], [7.69, 5.769, 6.118], [7.691, 1.923, 6.118], [5.769, 1.919, 7.467], [1.919, 1.919, 7.467], [5.769, 5.765, 7.468], [1.919, 5.765, 7.467], [5.769, 7.688, 8.818], [5.769, 3.842, 8.818], [1.922, 7.688, 8.818], [1.922, 3.842, 8.818], [3.844, 7.687, 10.245], [7.69, 3.841, 10.245], [3.844, 3.841, 10.245], [7.69, 7.688, 10.245], [1.92, 5.763, 11.192], [5.767, 5.763, 11.192], [1.92, 1.917, 11.193], [5.767, 1.917, 11.193], [-0.002, 3.84, 13.125], [3.844, 3.84, 13.125], [3.844, 7.685, 13.125], [7.691, 7.685, 13.125], [5.764, 5.762, 15.078], [5.764, 1.916, 15.078], [1.918, 5.762, 15.078], [1.918, 1.916, 15.078], [7.692, 7.685, 16.948], [7.692, 3.839, 16.948], [3.845, 7.685, 16.948], [3.845, 3.839, 16.948], [5.766, 5.762, 18.82], [5.767, 1.916, 18.82], [1.92, 5.763, 18.82], [1.92, 1.916, 18.82]]}, "structure_relaxed_in_r2scan": {"lattice_angstrom": [[7.693, 0.0, 0.0], [0.0, 7.693, 0.0], [3.839, 1.911, 33.919]], "species": ["Mg", "Mg", "Mg", "Mg", "Y", "Y", "Y", "Y", "Si", "Si", "Si", "Si", "Si", "Si", "Si", "Si", "Si", "Si", "Si", "Si", "Si", "Si", "Si", "Si", "Si", "Si", "Si", "Si", "Si", "Si", "Si", "Si", "Si", "Si", "Si", "Si", "Si", "Si", "Si", "Si", "Si", "Si", "Si", "Si", "Si", "Si", "Si", "Si", "Si", "Si", "Si", "Si", "Si", "Si", "Si", "Si", "Si", "Si", "Si", "Si", "Si", "Si", "Si", "Si", "Si", "Si", "Si", "Si", "Si", "Si", "Si", "Si", "Y", "Y", "Y", "Y", "Mg", "Mg", "Mg", "Mg", "Y", "Y", "Y", "Y", "Mg", "Mg", "Mg", "Mg", "Y", "Y", "Y", "Y"], "cartesian_positions_angstrom": [[7.699, 1.928, -13.176], [3.853, 1.928, -13.176], [0.006, 5.774, -13.176], [3.853, 5.774, -13.176], [5.775, 7.696, -11.287], [1.928, 7.696, -11.287], [5.775, 3.849, -11.287], [1.928, 3.849, -11.287], [7.697, 1.926, -10.262], [3.851, 1.926, -10.262], [3.851, 5.773, -10.262], [7.697, 5.773, -10.262], [5.774, 5.772, -8.838], [5.775, 1.926, -8.838], [1.928, 5.772, -8.838], [1.928, 1.926, -8.839], [5.772, 3.848, -7.479], [5.772, 7.695, -7.479], [1.925, 7.695, -7.479], [1.925, 3.848, -7.479], [3.848, 3.847, -6.124], [3.848, 0.0, -6.124], [0.002, 3.847, -6.123], [0.002, 0.0, -6.123], [3.846, 5.77, -4.76], [3.846, 1.923, -4.76], [0.0, 5.77, -4.76], [0.0, 1.923, -4.76], [5.77, 1.923, -3.4], [5.77, 5.77, -3.4], [1.923, 1.923, -3.4], [1.923, 5.77, -3.4], [5.77, 3.846, -2.04], [5.77, 7.693, -2.04], [1.923, 3.846, -2.04], [1.923, 7.693, -2.04], [0.0, 0.0, -0.68], [0.0, 3.846, -0.68], [3.846, 0.0, -0.68], [3.846, 3.846, -0.68], [0.0, 1.923, 0.68], [0.0, 5.77, 0.68], [3.846, 1.923, 0.68], [3.846, 5.77, 0.68], [1.923, 5.77, 2.04], [1.923, 1.923, 2.04], [5.77, 5.77, 2.04], [5.77, 1.923, 2.04], [1.923, 7.693, 3.4], [1.923, 3.846, 3.4], [5.77, 7.693, 3.4], [5.77, 3.846, 3.4], [3.846, 3.846, 4.76], [3.846, 0.0, 4.76], [0.0, 3.846, 4.76], [0.0, 0.0, 4.76], [3.847, 5.769, 6.123], [3.847, 1.923, 6.123], [7.693, 5.769, 6.121], [7.693, 1.923, 6.121], [5.771, 1.92, 7.476], [1.922, 1.92, 7.476], [5.771, 5.767, 7.476], [1.922, 5.767, 7.476], [5.77, 7.69, 8.836], [5.77, 3.843, 8.836], [1.924, 7.69, 8.836], [1.924, 3.843, 8.836], [3.847, 7.689, 10.259], [7.693, 3.842, 10.259], [3.847, 3.842, 10.259], [7.693, 7.689, 10.259], [1.923, 5.765, 11.282], [5.769, 5.765, 11.282], [1.923, 1.918, 11.282], [5.769, 1.918, 11.282], [-0.0, 3.841, 13.171], [3.846, 3.841, 13.171], [3.846, 7.688, 13.171], [7.693, 7.688, 13.171], [5.769, 5.764, 15.033], [5.769, 1.918, 15.033], [1.923, 5.764, 15.033], [1.922, 1.918, 15.033], [7.692, 7.686, 16.957], [7.692, 3.84, 16.957], [3.846, 7.686, 16.956], [3.846, 3.84, 16.956], [5.769, 5.763, 18.882], [5.769, 1.916, 18.882], [1.923, 5.763, 18.882], [1.923, 1.916, 18.882]]}}, {"contact_face": "(110)", "contact_strains_percent": [0.8, -5.0], "area_angstrom2": 59.2, "formula": "Mg12Si79Y15", "electron_barrier_eV": 0.15, "hole_barrier_eV": 0.97, "interface_energy_J_per_m2": -0.61, "rough_electron_barriers_at_the_semiconductors_upper_and_lower_faces_from_the_field_in_its_middle_eV": [0.06, 0.23], "k_mesh": [6, 4, 1], "largest_force_eV_per_angstrom": 0.062, "relaxation_settled": true, "thickest_mixed_layer_angstrom": 3.5, "contact_atoms": 27, "contact_atoms_over_3.6_angstrom_from_the_semiconductors": 6, "structure_from_the_learned_potential": {"lattice_angstrom": [[3.846, 3.846, 0.0], [-7.693, 7.693, 0.0], [-2.504, 0.735, 37.708]], "species": ["Mg", "Mg", "Mg", "Y", "Y", "Y", "Si", "Si", "Si", "Mg", "Si", "Y", "Y", "Mg", "Si", "Si", "Si", "Si", "Y", "Si", "Si", "Si", "Si", "Si", "Si", "Si", "Si", "Si", "Si", "Si", "Si", "Si", "Si", "Si", "Si", "Si", "Si", "Si", "Si", "Si", "Si", "Si", "Si", "Si", "Si", "Si", "Si", "Si", "Si", "Si", "Si", "Si", "Si", "Si", "Si", "Si", "Si", "Si", "Si", "Si", "Si", "Si", "Si", "Si", "Si", "Si", "Si", "Si", "Si", "Si", "Si", "Si", "Si", "Si", "Si", "Si", "Si", "Si", "Si", "Si", "Si", "Si", "Si", "Si", "Si", "Si", "Si", "Mg", "Y", "Y", "Y", "Si", "Si", "Si", "Y", "Mg", "Mg", "Y", "Y", "Mg", "Mg", "Mg", "Mg", "Y", "Y", "Y"], "cartesian_positions_angstrom": [[-6.165, 7.924, -16.421], [-1.172, 2.769, -16.447], [-3.572, 5.188, -16.313], [-2.888, 8.352, -16.233], [-0.454, 5.894, -16.225], [2.321, 3.317, -15.556], [0.14, 1.617, -14.467], [-0.69, 7.854, -14.119], [-0.237, 3.985, -14.089], [-6.036, 6.527, -13.869], [-4.28, 8.578, -13.679], [1.399, 6.062, -13.033], [-2.701, 6.004, -12.992], [1.684, 2.679, -12.484], [-0.181, 0.492, -12.373], [-2.851, 8.812, -11.796], [-0.562, 4.052, -11.677], [-0.655, 7.797, -11.606], [-5.513, 7.706, -10.986], [-0.116, 2.024, -10.478], [-0.112, 5.867, -10.313], [-3.836, 5.654, -10.155], [-3.816, 9.96, -10.024], [1.878, 5.788, -8.977], [1.83, 1.978, -8.873], [-1.925, 5.74, -8.827], [-1.899, 9.597, -8.71], [1.896, 3.9, -7.532], [-1.901, 3.805, -7.507], [-5.75, 7.739, -7.461], [-1.925, 7.646, -7.439], [-0.016, 0.006, -6.143], [0.0, 3.843, -6.126], [0.024, 7.682, -6.124], [-3.842, 7.706, -6.096], [0.0, 1.923, -4.76], [0.0, 5.77, -4.76], [-3.846, 5.77, -4.76], [-3.846, 9.616, -4.76], [-5.77, 5.77, -3.4], [1.923, 1.923, -3.4], [-1.923, 1.923, -3.4], [-1.923, 5.77, -3.4], [-5.77, 7.693, -2.04], [1.923, 3.846, -2.04], [-1.923, 3.846, -2.04], [-1.923, 7.693, -2.04], [0.0, 7.693, -0.68], [-3.846, 7.693, -0.68], [0.0, 0.0, -0.68], [0.0, 3.846, -0.68], [-3.846, 5.77, 0.68], [-3.846, 9.616, 0.68], [0.0, 1.923, 0.68], [0.0, 5.77, 0.68], [-1.923, 1.923, 2.04], [-1.923, 5.77, 2.04], [-1.923, 9.616, 2.04], [-5.77, 9.616, 2.04], [-1.923, 3.846, 3.4], [-1.923, 7.693, 3.4], [-5.77, 7.693, 3.4], [1.923, 3.846, 3.4], [0.0, 0.0, 4.76], [0.0, 3.846, 4.76], [-3.846, 3.846, 4.76], [-3.846, 7.693, 4.76], [-0.002, 1.923, 6.124], [0.002, 5.768, 6.119], [-3.844, 5.771, 6.123], [-3.859, 9.614, 6.119], [-1.936, 9.612, 7.468], [-1.913, 5.769, 7.481], [1.922, 5.759, 7.485], [-5.777, 9.61, 7.492], [-1.922, 3.839, 8.827], [-5.788, 7.675, 8.834], [-1.922, 7.699, 8.826], [1.924, 3.843, 8.853], [-3.856, 7.62, 10.172], [-3.84, 3.931, 10.192], [-0.004, 3.837, 10.212], [-3.855, 11.525, 10.244], [0.034, 5.794, 11.514], [-3.965, 9.547, 11.54], [0.014, 1.931, 11.605], [-3.803, 5.803, 11.676], [-1.859, 7.86, 12.494], [-1.988, 3.833, 12.776], [-5.811, 7.578, 12.808], [1.92, 3.892, 12.942], [-0.375, 5.968, 13.817], [-3.731, 9.267, 13.867], [0.087, 1.99, 13.961], [-2.896, 6.765, 15.401], [0.328, 7.417, 15.908], [-2.246, 9.96, 15.963], [-0.326, 4.128, 16.026], [-5.539, 9.325, 16.111], [2.837, 4.747, 16.054], [-1.539, 5.463, 18.809], [-4.013, 7.967, 18.613], [0.885, 2.993, 19.018], [-0.919, 8.686, 18.557], [-3.498, 11.221, 18.743], [1.617, 6.129, 18.64]]}, "structure_relaxed_in_r2scan": {"lattice_angstrom": [[3.846, 3.846, 0.0], [-7.693, 7.693, 0.0], [-2.518, 0.735, 37.687]], "species": ["Mg", "Mg", "Mg", "Y", "Y", "Y", "Si", "Si", "Si", "Mg", "Si", "Y", "Y", "Mg", "Si", "Si", "Si", "Si", "Y", "Si", "Si", "Si", "Si", "Si", "Si", "Si", "Si", "Si", "Si", "Si", "Si", "Si", "Si", "Si", "Si", "Si", "Si", "Si", "Si", "Si", "Si", "Si", "Si", "Si", "Si", "Si", "Si", "Si", "Si", "Si", "Si", "Si", "Si", "Si", "Si", "Si", "Si", "Si", "Si", "Si", "Si", "Si", "Si", "Si", "Si", "Si", "Si", "Si", "Si", "Si", "Si", "Si", "Si", "Si", "Si", "Si", "Si", "Si", "Si", "Si", "Si", "Si", "Si", "Si", "Si", "Si", "Si", "Mg", "Y", "Y", "Y", "Si", "Si", "Si", "Y", "Mg", "Mg", "Y", "Y", "Mg", "Mg", "Mg", "Mg", "Y", "Y", "Y"], "cartesian_positions_angstrom": [[-6.139, 7.922, -16.392], [-1.155, 2.774, -16.446], [-3.558, 5.216, -16.297], [-2.848, 8.388, -16.22], [-0.424, 5.893, -16.219], [2.319, 3.326, -15.611], [0.122, 1.607, -14.457], [-0.694, 7.851, -14.13], [-0.22, 3.986, -14.082], [-6.057, 6.527, -13.817], [-4.274, 8.536, -13.659], [1.401, 6.076, -13.039], [-2.707, 5.988, -12.978], [1.698, 2.693, -12.497], [-0.182, 0.52, -12.331], [-2.864, 8.779, -11.766], [-0.597, 4.028, -11.677], [-0.665, 7.805, -11.613], [-5.496, 7.722, -10.967], [-0.124, 2.026, -10.466], [-0.113, 5.866, -10.324], [-3.821, 5.648, -10.176], [-3.842, 9.988, -10.04], [1.887, 5.788, -8.974], [1.818, 1.97, -8.845], [-1.927, 5.731, -8.831], [-1.902, 9.597, -8.736], [1.888, 3.898, -7.525], [-1.906, 3.806, -7.502], [-5.761, 7.724, -7.452], [-1.926, 7.652, -7.453], [-0.025, 0.001, -6.141], [-0.003, 3.843, -6.122], [0.016, 7.684, -6.127], [-3.845, 7.704, -6.101], [0.0, 1.923, -4.76], [0.0, 5.77, -4.76], [-3.846, 5.77, -4.76], [-3.846, 9.616, -4.76], [-5.77, 5.77, -3.4], [1.923, 1.923, -3.4], [-1.923, 1.923, -3.4], [-1.923, 5.77, -3.4], [-5.77, 7.693, -2.04], [1.923, 3.846, -2.04], [-1.923, 3.846, -2.04], [-1.923, 7.693, -2.04], [0.0, 7.693, -0.68], [-3.846, 7.693, -0.68], [0.0, 0.0, -0.68], [0.0, 3.846, -0.68], [-3.846, 5.77, 0.68], [-3.846, 9.616, 0.68], [0.0, 1.923, 0.68], [0.0, 5.77, 0.68], [-1.923, 1.923, 2.04], [-1.923, 5.77, 2.04], [-1.923, 9.616, 2.04], [-5.77, 9.616, 2.04], [-1.923, 3.846, 3.4], [-1.923, 7.693, 3.4], [-5.77, 7.693, 3.4], [1.923, 3.846, 3.4], [0.0, 0.0, 4.76], [0.0, 3.846, 4.76], [-3.846, 3.846, 4.76], [-3.846, 7.693, 4.76], [0.006, 1.925, 6.123], [0.007, 5.769, 6.117], [-3.841, 5.769, 6.124], [-3.855, 9.613, 6.116], [-1.936, 9.611, 7.467], [-1.907, 5.769, 7.483], [1.93, 5.768, 7.482], [-5.769, 9.61, 7.495], [-1.913, 3.842, 8.838], [-5.79, 7.672, 8.84], [-1.925, 7.699, 8.83], [1.936, 3.85, 8.851], [-3.862, 7.632, 10.185], [-3.84, 3.923, 10.189], [0.021, 3.834, 10.228], [-3.856, 11.53, 10.26], [0.058, 5.802, 11.517], [-4.012, 9.544, 11.559], [0.044, 1.936, 11.633], [-3.79, 5.807, 11.671], [-1.848, 7.865, 12.5], [-1.986, 3.845, 12.762], [-5.852, 7.572, 12.824], [1.92, 3.909, 12.946], [-0.363, 5.99, 13.815], [-3.731, 9.216, 13.871], [0.099, 2.002, 13.987], [-2.898, 6.782, 15.422], [0.325, 7.435, 15.913], [-2.259, 9.991, 15.96], [-0.321, 4.15, 15.992], [-5.533, 9.35, 16.131], [2.848, 4.736, 16.046], [-1.559, 5.458, 18.778], [-4.061, 7.933, 18.625], [0.911, 3.016, 18.98], [-0.954, 8.668, 18.543], [-3.506, 11.226, 18.758], [1.628, 6.145, 18.644]]}}, {"contact_face": "(100)", "contact_strains_percent": [0.8, 0.8], "area_angstrom2": 74.0, "formula": "Mg15Si81Y24", "electron_barrier_eV": 0.07, "hole_barrier_eV": 1.05, "interface_energy_J_per_m2": -0.47, "depth_of_the_deepest_atom_whose_bonding_differs_from_the_bulks_angstrom": 4.1, "k_mesh": [4, 4, 1], "largest_force_eV_per_angstrom": 0.09, "relaxation_settled": true, "thickest_mixed_layer_angstrom": 1.9, "contact_atoms": 39, "contact_atoms_over_3.6_angstrom_from_the_semiconductors": 19, "structure_from_the_learned_potential": {"lattice_angstrom": [[3.846, 7.693, 0.0], [-7.693, 3.846, 0.0], [-1.023, -1.699, 36.506]], "species": ["Mg", "Mg", "Mg", "Mg", "Mg", "Y", "Y", "Y", "Y", "Y", "Si", "Si", "Si", "Y", "Si", "Si", "Y", "Si", "Si", "Si", "Si", "Si", "Si", "Si", "Si", "Si", "Si", "Si", "Si", "Si", "Si", "Si", "Si", "Si", "Si", "Si", "Si", "Si", "Si", "Si", "Si", "Si", "Si", "Si", "Si", "Si", "Si", "Si", "Si", "Si", "Si", "Si", "Si", "Si", "Si", "Si", "Si", "Si", "Si", "Si", "Si", "Si", "Si", "Si", "Si", "Si", "Si", "Si", "Si", "Si", "Si", "Si", "Si", "Si", "Si", "Si", "Si", "Si", "Si", "Si", "Si", "Si", "Si", "Si", "Si", "Si", "Si", "Si", "Si", "Si", "Y", "Y", "Y", "Si", "Si", "Y", "Si", "Y", "Y", "Y", "Mg", "Mg", "Mg", "Mg", "Mg", "Y", "Y", "Y", "Y", "Y", "Mg", "Mg", "Mg", "Mg", "Mg", "Y", "Y", "Y", "Y", "Y"], "cartesian_positions_angstrom": [[-0.567, 8.221, -14.011], [1.737, 5.05, -13.896], [-6.504, 3.638, -13.834], [-1.269, 3.011, -13.809], [-3.554, 5.761, -13.748], [2.113, 7.883, -12.53], [-3.046, 8.589, -12.149], [-6.218, 6.382, -11.756], [-0.76, 5.477, -11.55], [-4.001, 3.072, -11.585], [2.114, 5.488, -11.014], [-1.246, 2.489, -10.915], [-3.507, 5.785, -10.714], [0.016, -0.044, -9.665], [-5.472, 5.636, -9.081], [-1.34, 9.613, -8.994], [-3.852, 8.025, -9.12], [-2.508, 2.035, -8.929], [1.207, 5.716, -8.849], [-1.611, 5.737, -8.846], [1.807, 7.721, -7.61], [-5.625, 3.81, -7.548], [1.768, 3.714, -7.486], [-1.992, 3.848, -7.496], [-1.724, 7.702, -7.452], [0.082, 7.7, -6.044], [-3.828, 3.864, -6.073], [-3.842, 7.712, -6.139], [-7.684, 3.843, -6.243], [-0.087, 3.806, -6.102], [0.0, 9.616, -4.76], [-3.846, 5.77, -4.76], [-3.846, 9.616, -4.76], [0.0, 1.923, -4.76], [0.0, 5.77, -4.76], [1.923, 5.77, -3.4], [-1.923, 1.923, -3.4], [-1.923, 5.77, -3.4], [-1.923, 9.616, -3.4], [-5.77, 5.77, -3.4], [1.923, 7.693, -2.04], [-1.923, 3.846, -2.04], [-1.923, 7.693, -2.04], [-5.77, 3.846, -2.04], [-5.77, 7.693, -2.04], [-3.846, 7.693, -0.68], [-7.693, 3.846, -0.68], [0.0, 3.846, -0.68], [0.0, 7.693, -0.68], [-3.846, 3.846, -0.68], [-3.846, 9.616, 0.68], [0.0, 1.923, 0.68], [0.0, 5.77, 0.68], [0.0, 9.616, 0.68], [-3.846, 5.77, 0.68], [-1.923, 5.77, 2.04], [-1.923, 9.616, 2.04], [-5.77, 5.77, 2.04], [1.923, 5.77, 2.04], [-1.923, 1.923, 2.04], [-1.923, 7.693, 3.4], [-5.77, 3.846, 3.4], [-5.77, 7.693, 3.4], [1.923, 7.693, 3.4], [-1.923, 3.846, 3.4], [0.0, 3.846, 4.76], [0.0, 7.693, 4.76], [-3.846, 3.846, 4.76], [-3.846, 7.693, 4.76], [-3.846, 11.539, 4.76], [-0.043, 5.775, 6.128], [0.042, 9.612, 6.123], [-3.845, 5.765, 6.142], [-3.858, 9.616, 6.079], [0.002, 1.925, 6.136], [-1.924, 9.534, 7.389], [1.91, 5.851, 7.41], [-5.77, 5.76, 7.491], [-1.891, 1.879, 7.533], [-1.951, 5.795, 7.548], [-5.666, 7.847, 8.758], [-5.894, 3.671, 8.766], [-1.916, 3.824, 8.867], [-1.888, 7.749, 8.913], [1.878, 7.65, 8.933], [-3.972, 3.469, 10.152], [0.137, 4.185, 10.179], [-3.81, 7.879, 10.328], [-0.008, 7.756, 10.357], [-3.901, 11.363, 10.356], [-5.752, 5.754, 10.53], [-2.041, 5.717, 11.132], [-1.793, 2.013, 11.252], [-3.818, 9.603, 11.914], [-4.124, 4.202, 12.387], [1.14, 6.269, 12.705], [0.383, 3.454, 12.413], [-1.106, 9.091, 12.796], [-4.424, 7.069, 13.25], [-7.056, 4.438, 13.249], [-1.57, 6.3, 14.784], [1.629, 8.98, 14.826], [-3.847, 9.603, 15.056], [-4.343, 4.082, 15.047], [0.538, 3.547, 15.056], [-4.256, 6.862, 16.924], [1.159, 6.173, 16.886], [-1.126, 9.105, 16.825], [-7.26, 4.598, 16.915], [-1.916, 3.859, 17.146], [-4.647, 4.127, 18.848], [0.767, 3.414, 18.838], [-1.546, 6.569, 18.884], [-3.744, 9.575, 18.786], [1.555, 8.842, 18.813], [-4.292, 6.878, 20.703], [1.227, 6.127, 20.598], [-1.085, 9.179, 20.744], [-7.317, 4.568, 20.742], [-1.923, 3.859, 20.761]]}, "structure_relaxed_in_r2scan": {"lattice_angstrom": [[3.846, 7.693, 0.0], [-7.693, 3.846, 0.0], [-0.838, -1.695, 36.38]], "species": ["Mg", "Mg", "Mg", "Mg", "Mg", "Y", "Y", "Y", "Y", "Y", "Si", "Si", "Si", "Y", "Si", "Si", "Y", "Si", "Si", "Si", "Si", "Si", "Si", "Si", "Si", "Si", "Si", "Si", "Si", "Si", "Si", "Si", "Si", "Si", "Si", "Si", "Si", "Si", "Si", "Si", "Si", "Si", "Si", "Si", "Si", "Si", "Si", "Si", "Si", "Si", "Si", "Si", "Si", "Si", "Si", "Si", "Si", "Si", "Si", "Si", "Si", "Si", "Si", "Si", "Si", "Si", "Si", "Si", "Si", "Si", "Si", "Si", "Si", "Si", "Si", "Si", "Si", "Si", "Si", "Si", "Si", "Si", "Si", "Si", "Si", "Si", "Si", "Si", "Si", "Si", "Y", "Y", "Y", "Si", "Si", "Y", "Si", "Y", "Y", "Y", "Mg", "Mg", "Mg", "Mg", "Mg", "Y", "Y", "Y", "Y", "Y", "Mg", "Mg", "Mg", "Mg", "Mg", "Y", "Y", "Y", "Y", "Y"], "cartesian_positions_angstrom": [[-0.708, 8.242, -14.018], [1.579, 5.078, -13.885], [-6.699, 3.611, -13.873], [-1.487, 3.0, -13.796], [-3.782, 5.74, -13.807], [1.95, 7.885, -12.492], [-3.194, 8.582, -12.229], [-6.424, 6.342, -11.819], [-0.938, 5.571, -11.551], [-4.2, 2.974, -11.631], [2.043, 5.48, -10.97], [-1.4, 2.526, -10.904], [-3.772, 5.716, -10.972], [-0.049, -0.024, -9.639], [-5.508, 5.612, -9.156], [-1.358, 9.612, -8.957], [-3.807, 7.875, -9.206], [-2.616, 2.018, -8.922], [1.176, 5.694, -8.775], [-1.336, 5.748, -8.746], [1.818, 7.71, -7.566], [-5.627, 3.83, -7.541], [1.815, 3.714, -7.476], [-1.96, 3.836, -7.521], [-1.715, 7.7, -7.42], [0.089, 7.706, -6.023], [-3.805, 3.87, -6.088], [-3.827, 7.703, -6.144], [-7.671, 3.859, -6.218], [-0.072, 3.791, -6.109], [0.0, 9.616, -4.76], [-3.846, 5.77, -4.76], [-3.846, 9.616, -4.76], [0.0, 1.923, -4.76], [0.0, 5.77, -4.76], [1.923, 5.77, -3.4], [-1.923, 1.923, -3.4], [-1.923, 5.77, -3.4], [-1.923, 9.616, -3.4], [-5.77, 5.77, -3.4], [1.923, 7.693, -2.04], [-1.923, 3.846, -2.04], [-1.923, 7.693, -2.04], [-5.77, 3.846, -2.04], [-5.77, 7.693, -2.04], [-3.846, 7.693, -0.68], [-7.693, 3.846, -0.68], [0.0, 3.846, -0.68], [0.0, 7.693, -0.68], [-3.846, 3.846, -0.68], [-3.846, 9.616, 0.68], [0.0, 1.923, 0.68], [0.0, 5.77, 0.68], [0.0, 9.616, 0.68], [-3.846, 5.77, 0.68], [-1.923, 5.77, 2.04], [-1.923, 9.616, 2.04], [-5.77, 5.77, 2.04], [1.923, 5.77, 2.04], [-1.923, 1.923, 2.04], [-1.923, 7.693, 3.4], [-5.77, 3.846, 3.4], [-5.77, 7.693, 3.4], [1.923, 7.693, 3.4], [-1.923, 3.846, 3.4], [0.0, 3.846, 4.76], [0.0, 7.693, 4.76], [-3.846, 3.846, 4.76], [-3.846, 7.693, 4.76], [-3.846, 11.539, 4.76], [-0.042, 5.775, 6.126], [0.046, 9.611, 6.124], [-3.84, 5.768, 6.14], [-3.848, 9.616, 6.084], [0.0, 1.924, 6.137], [-1.914, 9.524, 7.398], [1.915, 5.864, 7.405], [-5.767, 5.767, 7.483], [-1.895, 1.889, 7.543], [-1.944, 5.8, 7.55], [-5.659, 7.852, 8.738], [-5.881, 3.682, 8.74], [-1.918, 3.84, 8.868], [-1.883, 7.748, 8.932], [1.892, 7.647, 8.938], [-3.983, 3.499, 10.177], [0.151, 4.187, 10.193], [-3.816, 7.856, 10.335], [0.005, 7.707, 10.394], [-3.876, 11.38, 10.346], [-5.759, 5.764, 10.508], [-2.036, 5.7, 11.149], [-1.804, 2.01, 11.193], [-3.834, 9.611, 11.875], [-4.151, 4.236, 12.408], [1.096, 6.239, 12.771], [0.362, 3.441, 12.414], [-1.084, 9.129, 12.795], [-4.413, 7.102, 13.228], [-7.116, 4.421, 13.229], [-1.594, 6.349, 14.825], [1.614, 8.997, 14.855], [-3.825, 9.599, 15.118], [-4.416, 4.053, 15.071], [0.537, 3.568, 15.084], [-4.306, 6.873, 16.926], [1.168, 6.213, 16.873], [-1.131, 9.085, 16.835], [-7.246, 4.6, 16.923], [-1.954, 3.864, 17.141], [-4.644, 4.121, 18.829], [0.729, 3.438, 18.772], [-1.556, 6.532, 18.821], [-3.768, 9.586, 18.716], [1.551, 8.864, 18.774], [-4.314, 6.872, 20.591], [1.231, 6.12, 20.491], [-1.106, 9.152, 20.619], [-7.346, 4.593, 20.67], [-1.92, 3.883, 20.722]]}}], "notes_on_the_results": {"notes": ["at electron barriers under 0.11 eV the Fermi level is inside r²SCAN's own conduction band, whose electrons may hold the barrier up", "in 2 of its 3 cells the two crystals have mixed, so the interface isn't abrupt: the barrier there is that of the mixed layer found, and not of the contact's own crystal and face, and the interface energy includes the heat of that reaction, as far as this thin cell and short search let it go", "the search could add or remove atoms at the chemical potentials given, as if from a reservoir, and the interface energy includes what that gained; had the two crystals been their only source, with pure elements left over, the same cells would give −0.54 J/m², or less if those elements reacted in turn"]}, "run_times": ["structure search with the learned potential PET-MAD, 3 runs (92 to 120 atoms): 471 to 755 s each on 16 vCPUs (AMD EPYC).", "r²SCAN relaxation in our DFT code, 3 runs (92 to 120 atoms): 35 to 130 s each on 16 vCPUs (AMD EPYC).", "r²SCAN single point in our DFT code (92 atoms): 201 s on 16 vCPUs (Intel Xeon).", "r²SCAN single point in our DFT code, 2 runs (106 to 120 atoms): 183 to 206 s each on 16 vCPUs (Intel Xeon)."]}